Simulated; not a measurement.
{"formula": "Mo3RhN", "space_group": "Pm-3m", "property": "relaxed structure and formation energy", "method": {"name": "r²SCAN", "program": "dft", "known_error": "On compounds other than oxides and halides in our tests, it missed measured formation enthalpies by 0.06 eV per atom and volumes by 1.6% on average. Its competing phases and elements may have used any of our builds. Put on one zero, their energies agreed within 0.13 meV per atom in nine of ten, but about one magnetic run in fifty ended in another state."}, "notes": ["A learned potential took the relaxation's first steps, and DFT finished it. No distortion of lower symmetry was looked for, except any that an order of spins or orbitals brings, so the crystal may be unstable against one.", "The hull is built from a list of measured and predicted phases of these elements, in the same method. Most of those were relaxed by a learned potential and then loosely by DFT, which in a few left the potential's cell as it was.", "In our tests the cohesive energies of 22 transition metals missed by 0.4 eV per atom on average, and a compound carries its elements' errors in proportion.", "The states at the Fermi level are averaged over about 0.1 eV.", "The formation energy is relative to bcc Mo, fcc Rh and N₂ molecules.", "Our list of phases has no other structure of this formula, so none was compared."], "values": {"formation_energy_eV_per_atom": -0.174, "energy_above_hull_meV_per_atom": 120, "cohesive_energy_eV_per_atom": 5.6, "band_gap_eV": 0.0, "states_at_fermi_level_per_eV_per_atom": 0.92, "unenhanced_sommerfeld_coefficient_mJ_per_K2_per_mol_of_atoms": 2.17, "density_g_per_cm3": 10.01, "volume_Å3_per_atom": 13.43, "magnetic_order": "none", "dimensions_of_bonding": 3, "is_polar": false, "nearest_neighbours_Å": {"Mo–N": 2.03, "Mo–Rh": 2.87}, "neighbours": {"Mo": "2 N at 2.03 Å (180° apart), 8 Mo at 2.87 Å and 4 Rh at 2.87 Å", "Rh": "12 Mo at 2.87 Å [cuboctahedron]", "N": "6 Mo at 2.03 Å [NMo₆ octahedron]"}, "lowest_mixture_of_other_formulas": [{"formula": "Mo5N6", "space_group": "P6_3/mcm", "share_of_atoms": 0.367, "formation_energy_eV_per_atom": -0.595, "structure_is_by_analogy": true}, {"formula": "Mo", "share_of_atoms": 0.333}, {"formula": "MoRh2", "space_group": "Pnma", "share_of_atoms": 0.3, "formation_energy_eV_per_atom": -0.256, "structure_is_from": "Alexandria"}], "energy_above_that_mixture_meV_per_atom": 120}, "structure": {"cell": {"a": 4.065}, "sites": [["Mo", "3c", 0, 0.5, 0.5], ["Rh", "1a", 0, 0, 0], ["N", "1b", 0.5, 0.5, 0.5]], "relaxed_in": "r²SCAN", "before_relaxation": {"source": "a calculated one from the Open Quantum Materials Database", "space_group": "Pm-3m", "cell": {"a": 4.092}, "sites": [["Mo", "3c", 0, 0.5, 0.5], ["Rh", "1a", 0, 0, 0], ["N", "1b", 0.5, 0.5, 0.5]]}}, "notes_on_the_results": {"notes": ["No lower state came from starting with parallel or opposed spins. The first, coarse run had moments, which died in the relaxation."]}, "run_times": {"relaxation_and_ground_state": ["The learned potential PET-MAD, first guess at the structure, which DFT may not use (5 atoms): 12 s on 4 vCPUs (Intel Xeon).", "r²SCAN single point, 15 runs: from 6 s (5 atoms, 500 k-points, light settings) to 17 s (10 atoms, 216 k-points, spin-polarised, light settings) on 4 vCPUs (Intel Xeon), summing to 2.5 min.", "r²SCAN relaxation, 2 runs (5 atoms, 9×9×9 k-mesh, spin-polarised, 5 steps): 14 to 17 s each on 4 vCPUs (Intel Xeon).", "r²SCAN single point with band energies (5 atoms, 686 k-points, bands at 140 k-points): 10 s on 4 vCPUs (Intel Xeon).", "Together these used 14 vCPU-minutes."]}}